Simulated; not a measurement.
{"formula": "NbFe2", "space_group": "P6_3/mmc", "property": "relaxed structure and ground state", "method": {"name": "B3LYP", "program": "dft", "in_general": "The crystal is relaxed with density functional theory in a plane-wave PAW code, using B3LYP, a hybrid functional that was fitted to molecules, with a fifth of exact exchange, with spin. DFT starts from a learned potential's guess (PET-MAD or PET-OMat) where that lies near the starting structure, and from the starting structure too where the guess goes far. A few collinear magnetic orders are tried wherever a moment survives, and the relaxation keeps the starting symmetry unless such an order lowers it. All this is at 0 K, for perfectly ordered crystals, without zero-point energy, spin–orbit coupling, a Hubbard U or long-range dispersion forces. Here r²SCAN relaxes each crystal first and searches its magnetic orders. B3LYP then relaxes it again on a coarser k-mesh, and its energy is corrected to the usual mesh by the change that r²SCAN shows between the two. In HSE06, where we tested it, that leaves an error of about 2 meV per atom in an insulator, and up to 20 in a metal. Where both functionals give a crystal no moments and a gap of over 0.15 eV, and r²SCAN shows that the coarser mesh displaces its structure, that is corrected in the same way.", "caveats": ["In a magnetic alloy or element, B3LYP has several states of the d orbitals, and one of lower symmetry may lie below this one. In our tests in HSE06 one did in four of eight such metals, by 0.04 to 0.21 eV per atom. Opposed spins can themselves lower the symmetry and reach such a state, so the difference between the two orders may be off by as much."]}, "notes": ["In a magnetic alloy or element, B3LYP has several states of the d orbitals, and one of lower symmetry may lie below this one. In our tests in HSE06 one did in four of eight such metals, by 0.04 to 0.21 eV per atom. Opposed spins can themselves lower the symmetry and reach such a state, so the difference between the two orders may be off by as much.", "B3LYP began from r²SCAN's result, and ran on a coarser k-mesh. Its energy is corrected to the usual mesh by the change that r²SCAN shows between the two, which in a metal leaves it uncertain by 5 to 20 meV per atom."], "structure": {"cell": {"a": 4.991, "c": 8.068}, "sites": [["Nb", "4f", "1/3", "2/3", 0.0546], ["Fe", "2a", 0, 0, 0], ["Fe", "6h", 0.8316, 0.6632, 0.25]], "relaxed_in": "B3LYP", "starting_structure": "a calculated one from the Materials Project", "before_relaxation": {"space_group": "P6_3/mmc", "cell": {"a": 4.777, "c": 8.078}, "sites": [["Nb", "4f", "1/3", "2/3", 0.0669], ["Fe", "2a", 0, 0, 0], ["Fe", "6h", 0.8297, 0.6594, 0.25]]}}, "values": {"volume_Å3_per_atom": 14.5, "density_g_per_cm3": 7.81, "formation_energy_eV_per_atom": 0.034, "band_gap_eV": 0.0, "magnetic_order": "ferrimagnetic", "net_spin_moment_μB_per_formula_unit": 4.78, "largest_atomic_spin_moment_μB": 2.93}, "notes_on_the_results": {"notes": ["Relaxed NbFe₂: space group P6_3/mmc, 12 atoms in the primitive cell, 14.50 Å³ per atom, 7.81 g/cm³", "Neighbours: Nb has 12 Fe (3 at 2.84, 3 at 2.91 and 6 at 2.95 Å) and 4 Nb (3 at 3.01 and 1 at 3.15 Å). Fe1 has 6 Fe at 2.49 Å and 6 Nb at 2.91 Å [icosahedron]. Fe2 has 6 Fe (2 at 2.47, 2 at 2.49 and 2 at 2.52 Å) and 6 Nb (2 at 2.84 and 4 at 2.95 Å) [icosahedron].", "Formation energy: 0.034 eV per atom, from bcc Nb (space group Im-3m) and ferromagnetic bcc Fe (space group Im-3m).", "Magnetism: undecided, since B3LYP can't rank its best parallel and opposed orders. The results here are for the one that is ferrimagnetic, with a net moment of 4.78 μB per formula unit (μ₀M = 1.280 T). The moments within atomic spheres, whose radii are about 0.4 of each atom's shortest bond and so grow with it, are Nb −0.50, Fe1 2.86, Fe2 2.93 μB. r²SCAN searched the magnetic orders from ten collinear starts, and its best whose large Fe spins aren't parallel was then relaxed in B3LYP too. In B3LYP that lies 28 meV per Fe above the ferrimagnet that is given here, give or take 30 on these k-meshes, which is too little to rank them. In r²SCAN itself, the best order with opposed spins lies 25 meV per Fe above parallel spins.", "r²SCAN had relaxed the crystal to 13.72 Å³ per atom.", "Band gap (B3LYP): none, so it is a metal."]}, "run_times": {"this_calculation": ["r²SCAN single point, 8 runs (12 atoms): from 7 s (245 k-points, light settings) to 30 s (245 k-points, spin-polarised, light settings) on 4 vCPUs, summing to 2.0 min.", "r²SCAN single point, 10 runs (spin-polarised): from 10 s (24 atoms, 160 k-points, light settings) to 43 s (24 atoms, 240 k-points) on 16 vCPUs, summing to 3.8 min.", "r²SCAN relaxation, 3 runs (spin-polarised): from 15 s (12 atoms, 320 k-points, 6 steps) to 74 s (24 atoms, 128 k-points, 7 steps) on 16 vCPUs, summing to 2.0 min.", "B3LYP single point, 2 runs (12 atoms, 108 k-points, spin-polarised): 3.5 to 16 min each on 16 vCPUs.", "B3LYP single point (24 atoms, 54 k-points, spin-polarised): 56 min on 32 vCPUs (Intel Xeon).", "B3LYP single point, with its SCF unconverged, 2 runs (24 atoms, 54 k-points, spin-polarised): 2.9 to 7.6 min each on 32 vCPUs (AMD EPYC).", "B3LYP relaxation (12 atoms, 108 k-points, spin-polarised, 5 steps): 10 min on 16 vCPUs (AMD EPYC).", "B3LYP relaxation (24 atoms, 54 k-points, spin-polarised, 6 steps): 94 min on 32 vCPUs (Intel Xeon).", "Together these used 96 vCPU-hours."]}}